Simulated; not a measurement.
{"formula": "Ti4CoIr3", "space_group": "I4/mmm", "property": "plasma frequency and Fermi velocity", "method": {"name": "r²SCAN", "program": "The DFT code and BoltzTraP2 26.3.1", "known_error": "In our tests on 28 metals, its plasma frequencies missed the measured ones by 13% in the median and were mostly too high, most of all in the magnets Fe and FeSn, at 1.7 and 2.6 times the measured."}, "notes": ["BoltzTraP2 interpolated the bands from 6697 irreducible k-points. The sums over the Fermi surface are at 300 K, without spin–orbit coupling. The plasma frequency is Drude's, unscreened. All electrons are taken to have one mean free path λ, which isn't calculated. Correlations that make electrons heavier are left out.", "These are the figures of the magnetic order that is given, and can change much with that order.", "The remaining notes are on the crystal's structure and ground state.", "r²SCAN puts the magnetic metals Cr, Fe and Co too low in energy beside many of their compounds, so one that has been made can seem unstable, most of all where that element is among its competing phases.", "r²SCAN can give a metal moments that are too large, or that the real one lacks, and can choose the wrong order."], "caution": "The crystal's structure or ground state is in some doubt; see the notes after the results.", "values": {"plasma_frequency_eV": 3.77, "rms_fermi_velocity_1e5_m_per_s": 3.33, "resistivity_times_mean_free_path_1e-16_ohm_m2": 12.4, "lowest_plasma_frequency_eV": 3.01, "highest_plasma_frequency_eV": 4.1, "resistivity_times_mean_free_path_along_best_axis_1e-16_ohm_m2": 10.5, "resistivity_times_mean_free_path_along_worst_axis_1e-16_ohm_m2": 19.3}, "structure": {"cell": {"a": 4.373, "c": 12.243}, "sites": [["Ti", "8g", 0, 0.5, 0.1226], ["Co", "2a", 0, 0, 0], ["Ir", "2b", 0, 0, 0.5], ["Ir", "4e", 0, 0, 0.2394]], "relaxed_in": "r²SCAN", "starting_structure": "a calculated one from the Alexandria database"}, "ground_state": {"method": "r²SCAN", "program": "dft", "energy_above_hull_meV_per_atom": 27, "magnetic_order": "antiferromagnetic", "kind_of_order_is_decided_in_this_method": false}, "notes_on_the_results": {"notes": ["The plasma frequency is 4.10 eV in the ab plane and 3.01 along c, with a root mean square of 3.77. On their own k-mesh, these sums have 0.72 states per eV and atom at the Fermi level.", "The resistivity times λ is 10.5 × 10⁻¹⁶ Ω m² in the ab plane and 19.3 along c, with a harmonic mean of 12.4.", "The remaining notes are on the crystal's structure and ground state.", "The magnetic order is undecided, since the lowest states are too close to rank with confidence."]}, "run_times": {"this_property": ["r²SCAN single point with band energies, 29 runs (16 atoms, 400 k-points, spin-polarised): from 57 s (bands at 109 k-points) to 1.9 min (bands at 419 k-points) on 16 vCPUs (AMD EPYC), summing to 46 min.", "BoltzTraP2, band interpolation and Boltzmann transport, 4 runs (16 atoms, 20 bands): from 6 s (109 irreducible k-points) to 22 s (1,822 irreducible k-points) on 4 vCPUs (AMD EPYC), summing to 45 s.", "BoltzTraP2, band interpolation and Boltzmann transport (16 atoms, 20 bands, 6,697 irreducible k-points): 3.9 min on 32 vCPUs (AMD EPYC).", "Together these used 14 vCPU-hours."]}}